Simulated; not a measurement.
{"formula": "YTaIr", "space_group": "Imma", "property": "orbital make-up of the electronic states", "method": {"name": "r²SCAN, with Löwdin's projections of the states", "program": "our DFT code", "known_error": "In our tests on 61 crystals, our DFT code and VASP agreed within 0.05 eV on a centre and 1 point on a share nine times in ten, but another choice of orbitals often changes a share by 10 to 60% of itself, and typically moves a centre by 0.1 eV, or by 0.3 for an early metal's d and 0.7 for a metal's p."}, "notes": ["Our DFT code projects the states on free atoms' orbitals, made orthogonal by Löwdin's method, and our own script averages over energy, so counts and shares are approximate.", "A shell's centre is the mean energy of the middle 80% of its filled states, over all its element's atoms, and its marks are the means around their 10% and 90% points. Its count includes its share of the bonds, so a formally empty shell has one too.", "Energies are from the Fermi level, and states are counted down to −12 eV, or −17 for Y 4d and Ta 5d. A shell may have gaps between its marks, so its centre is a mean and needn't be a level. Weight in a distant band can pull a mark far out, and the centre too.", "Densities of states are of both spins, and are converged to about 5%, except beside narrow peaks and in dips. Those at the Fermi level are averaged over about 0.1 eV, so beside a steep edge they take in its tail.", "The rest of the states lies in shells that aren't named, such as most elements' outer s, or in no orbital, as between the atoms. Most metals' empty p shells aren't projected on, so their neighbours' counts and shares take in part of that weight.", "The d shell of Y is wide enough to take in part of the neighbours' states, so its weight in the filled states and at the Fermi level can be too high.", "These states are calculated without spin–orbit coupling, which would split Ir 5d and Ta 5d."], "values": {"filled_shells": {"Y 4d": {"electrons_per_atom": 2.2, "centre_eV": -2.09, "lower_mark_eV": -4.6, "upper_mark_eV": -0.4}, "Ta 5d": {"electrons_per_atom": 4.0, "centre_eV": -2.2, "lower_mark_eV": -4.6, "upper_mark_eV": -0.4}, "Ir 5d": {"electrons_per_atom": 7.9, "centre_eV": -3.17, "lower_mark_eV": -4.6, "upper_mark_eV": -1.5}}, "states_at_the_fermi_level_per_eV_per_atom": 0.66, "mean_states_per_eV_per_atom_in_ranges_from_the_fermi_level": {"−1.5 to 0 eV": 0.85, "−0.3 to 0 eV": 0.73, "0 to 0.3 eV": 0.63, "0 to 1.5 eV": 0.72}, "shares_at_the_fermi_level_percent": {"Ta 5d": 45, "Y 4d": 28, "Ir 5d": 13, "the rest": 14}, "states_at_the_fermi_level_per_eV_per_atom_of_its_element": {"Y 4d": 0.55, "Ta 5d": 0.89, "Ir 5d": 0.25}}, "structure": {"cell": {"a": 5.552, "b": 5.775, "c": 7.389}, "sites": [["Y", "4e", 0, 0.25, 0.634], ["Ta", "4c", 0.25, 0.25, 0.25], ["Ir", "4a", 0, 0, 0]], "relaxed_in": "r²SCAN", "starting_structure": "a calculated one from the Open Quantum Materials Database"}, "ground_state": {"method": "r²SCAN", "program": "our DFT code", "energy_above_hull_meV_per_atom": 95, "magnetic_order": "none"}, "notes_on_the_results": {"notes": ["Within 1.5 eV of the Fermi level the density of states, per eV and atom and averaged over about 0.1 eV, is highest (1.04) at −1.30 eV. Within 1.5 eV of the Fermi level it is lowest (0.52) at +0.45 eV."]}, "run_times": {"this_property": ["Our DFT code, r²SCAN single point with density of states (6 atoms, 9×9×9 k-mesh, 16×16×16 k-mesh for the density of states): 26 s on 16 vCPUs (Intel Xeon)."]}}